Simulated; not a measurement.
{"reaction": "Be(NEtMe)2 → Be(NEtMe) + NEtMe", "what": "Loss of NEtMe from bis(ethylmethylamido)beryllium as a radical, in the gas", "ligands": {"NEtMe": "ethylmethylamido"}, "about": "Each species is calculated as one uncharged molecule in vacuum, in its lowest form found, whatever its form in a real solid, liquid or vapour. Molecules are chosen to fill series, and some have never been made.", "series": ["Loss of NEtMe from M(NEtMe)2 as a radical, in the gas", "Loss of X from BeX2 as a radical, in the gas"], "method": {"program": "The DFT code, in Gaussian basis sets, with all electrons and scalar relativity (X2C).", "structures": "Shapes, conformers and spins were searched with the learned potential OrbMol-v2. The lowest few of each spin were then relaxed in PBE0-D3(BJ), which also gave the harmonic vibrations. That used x2c-TZVPPall on C and H, and the energies' basis on other atoms.", "energies": "Single points on those structures, each with a search for lower electronic states, in x2c-TZVPPall (quadruple zeta from K on) with added diffuse functions, and with no counterpoise correction. Open shells are unrestricted, and so is a singlet where that lowers it. Each species has the spin that is lowest in ωB97M-V, which is the main method. ωB97M(2) is a double hybrid.", "CCSD(T)": "On restricted Hartree–Fock orbitals, in x2c-TZVPPall, plus MP2's change on going to x2c-QZVPPall with added diffuse functions. Hf to Hg instead have cc-pwCVTZ-PP and cc-pwCVQZ-PP, with core potentials. The valence is correlated, with any shells just under it, and the rest is frozen. It isn't extrapolated to a complete basis.", "thermal_terms": "An ideal gas at 1 bar, of rigid rotors with PBE0-D3(BJ)'s unscaled harmonic vibrations. The entropy of modes under about 100 cm⁻¹ is damped by Grimme's formula. Only one conformer counts, so entropies and free energies of floppy molecules are rough. All the methods share these terms, and the spin–orbit shift.", "charges_and_bond_orders": "Intrinsic charges and spin populations come from the DFT code's own form of intrinsic atomic orbitals, and bond orders are Wiberg–Mayer indices in similar orbitals.", "spin_orbit_coupling": "Only degenerate radicals' first-order lowering is counted, from their PBE0 orbitals, or for a free atom from the DFT code's built-in PBE atom."}, "check_against_measurements": "This reaction counts as unchecked, as the check had too few cases like it. On 36 measured main-group bond enthalpies (nearly all to H, halogens or alkyls, and none of them to Ga or In), ωB97M-V is off by a mean of 10 kJ/mol (3.1%), and passes the marks that were set beforehand.", "check_of_the_search": "Of 139 random reactions that were searched again, with 2.5 times the effort and other random starts, 0 of 263 species and 2 of 32 saddles came out over 4 kJ/mol lower. The largest fall in a barrier was 41 kJ/mol (13%). The reaction enthalpies moved by a mean of 0.1 kJ/mol (0.04%). That leaves out 1 whose repeat hadn't ended.", "products_less_reactants": {"enthalpy_at_298_K_kJ_per_mol": {"ωB97M-V": 442.3, "PBE0-D3(BJ)": 410.7, "r²SCAN-D4": 396.9, "ωB97M(2)": 428.8, "CCSD(T)": 434.7}, "agreement": "The 5 values agree on its sign. They span 45 kJ/mol, or 10% of ωB97M-V's.", "its_parts_kJ_per_mol": {"ωB97M-V electronic energy": 455.7, "spin–orbit shift": 0.0, "PBE0-D3(BJ) zero-point energy": -15.3, "heating to 298 K": 1.8}, "PBE0-D3(BJ)_entropy_at_298_K_J_per_mol_K": 193, "ωB97M-V_Gibbs_energy_at_1_bar_kJ_per_mol": {"298 K": 385, "500 K": 344, "700 K": 303}, "D3(BJ)_dispersion's_part_of_PBE0's_value_kJ_per_mol": 10.0}, "the_broken_bond_in_PBE0-D3(BJ)": {"ligand": "NEtMe", "distances_Å": {"Be–N": 1.511}, "bond_order": 0.51, "relaxed_force_constant_N_per_m": 427, "ligand's_intrinsic_charge_e": -0.78, "ligand's_Bader_charge_e": -0.84, "electronic_energy_to_part_the_unrelaxed_fragments_kJ_per_mol": 424, "their_relaxation_afterwards_kJ_per_mol": {"the rest": 0, "the ligand": -1}}, "ceilings_on_the_rate": {"method": "A rough ceiling, as no path was searched: the equilibrium constant, times the rate at which the two products would rejoin if every collision of hard spheres 5 Å across did so, and at most kT/h. A barrier to rejoining, a change of spin or the need to line up makes the real rate lower, perhaps by powers of ten. It's the forward rate alone, in the high-pressure limit, so a small molecule at a reactor's pressure can be far slower, and a surface far faster. The rates aren't checked against measurements, and an error of 10 kJ/mol changes one 8-fold at 300 °C. The methods share their entropies, whose error can be tenfold too, and isn't in the spread.", "200 °C": {"log10_of_the_rate_per_s": {"ωB97M-V": -28.7, "PBE0-D3(BJ)": -25.3, "r²SCAN-D4": -23.7, "ωB97M(2)": -27.2, "CCSD(T)": -27.9}, "spread_across_methods_in_powers_of_ten": 5.0, "in_ωB97M-V": {"set_by": "the products' parting", "ΔH_kJ_per_mol": 441, "log10_of_the_prefactor_of_exp(−ΔH/RT)_per_s": 20.0}}, "300 °C": {"log10_of_the_rate_per_s": {"ωB97M-V": -20.2, "PBE0-D3(BJ)": -17.3, "r²SCAN-D4": -16.1, "ωB97M(2)": -19.0, "CCSD(T)": -19.5}, "spread_across_methods_in_powers_of_ten": 4.1, "in_ωB97M-V": {"set_by": "the products' parting", "ΔH_kJ_per_mol": 440, "log10_of_the_prefactor_of_exp(−ΔH/RT)_per_s": 19.9}}, "400 °C": {"log10_of_the_rate_per_s": {"ωB97M-V": -14.2, "PBE0-D3(BJ)": -11.8, "r²SCAN-D4": -10.7, "ωB97M(2)": -13.2, "CCSD(T)": -13.6}, "spread_across_methods_in_powers_of_ten": 3.5, "in_ωB97M-V": {"set_by": "the products' parting", "ΔH_kJ_per_mol": 439, "log10_of_the_prefactor_of_exp(−ΔH/RT)_per_s": 19.9}}}, "species": [{"species": "Be(NEtMe)2", "name": "bis(ethylmethylamido)beryllium", "formula": "C6H16BeN2", "spin": "singlet", "starts_relaxed": {"by the learned potential": 32, "by DFT, until clearly higher": 3}, "in_PBE0-D3(BJ)": {"bonds_to_the_centre": [{"ligand": "NEtMe", "count": 2, "distances_Å": {"Be–N": 1.511}, "bond_order": 0.51, "relaxed_force_constant_N_per_m": 427, "ligand's_intrinsic_charge_e": -0.78}], "angles_degrees": {"N–Be–N": [177]}, "centre's_charge_e": {"intrinsic": 1.55, "Bader": 1.69}, "dipole_moment_D": 0.24, "highest_filled_level_eV": -6.0, "orbital_gap_eV": 5.79, "zero_point_energy_kJ_per_mol": 584.9, "entropy_at_298_K_J_per_mol_K": 451, "strongest_harmonic_infrared_bands_[cm⁻¹,km/mol]": [[1485, 149], [1562, 282], [2955, 165], [2970, 409], [3100, 118]], "atoms_Å": "Be 0.000 0.000 0.000; C 1.696 -0.398 -2.266; C 0.591 0.617 -2.462; N -0.220 0.769 -1.282; C -1.281 1.727 -1.459; H 2.358 -0.103 -1.447; H 1.286 -1.384 -2.030; H 2.303 -0.497 -3.167; H -0.036 0.313 -3.316; H 1.031 1.586 -2.747; H -1.878 1.820 -0.549; H -1.961 1.440 -2.274; H -0.892 2.727 -1.702; C -1.260 -2.507 0.553; C -0.387 -1.968 1.665; N 0.212 -0.705 1.320; C 1.051 -0.184 2.369; H -2.071 -1.812 0.319; H -1.708 -3.462 0.832; H -0.678 -2.666 -0.360; H -0.987 -1.865 2.583; H 0.397 -2.705 1.903; H 1.879 -0.867 2.607; H 1.488 0.775 2.079; H 0.489 -0.023 3.300"}}, {"species": "Be(NEtMe)", "name": "(ethylmethylamido)beryllium", "formula": "C3H8BeN", "spin": "doublet", "⟨S²⟩_in_ωB97M-V": 0.752, "starts_relaxed": {"by the learned potential": 24, "by DFT, until clearly higher": 2}, "in_PBE0-D3(BJ)": {"bonds_to_the_centre": [{"ligand": "NEtMe", "count": 1, "distances_Å": {"Be–N": 1.505}, "bond_order": 0.46, "relaxed_force_constant_N_per_m": 433, "ligand's_intrinsic_charge_e": -0.9}], "centre's_charge_e": {"intrinsic": 0.9, "Bader": 0.86}, "centre's_intrinsic_spin_population": 0.89, "dipole_moment_D": 1.22, "highest_filled_level_eV": -5.4, "orbital_gap_eV": 4.01, "zero_point_energy_kJ_per_mol": 292.0, "entropy_at_298_K_J_per_mol_K": 330, "strongest_harmonic_infrared_bands_[cm⁻¹,km/mol]": [[1196, 60], [1336, 97], [2970, 60], [2985, 151], [3029, 52]], "atoms_Å": "Be 0.000 0.000 0.000; C -1.817 -2.217 -0.302; C -1.629 -1.354 -1.532; N -0.709 -0.269 -1.300; C -0.518 0.565 -2.462; H -0.868 -2.662 0.012; H -2.213 -1.631 0.532; H -2.516 -3.031 -0.498; H -2.604 -0.955 -1.852; H -1.270 -1.976 -2.366; H 0.184 1.376 -2.251; H -1.461 1.021 -2.791; H -0.117 -0.008 -3.309"}}, {"species": "NEtMe", "name": "ethylmethylaminyl radical", "formula": "C3H8N", "smiles": "CC[N]C", "spin": "doublet", "⟨S²⟩_in_ωB97M-V": 0.754}], "run_times": ["search over shapes, conformers and spins, with the learned potential OrbMol-v2, 3 runs (12 to 25 atoms): 22 to 150 s each on 4 vCPUs (AMD EPYC, Intel Xeon).", "PBE0-D3(BJ) relaxations and vibrations, in the DFT code (25 atoms): 242 s on 8 vCPUs (AMD EPYC).", "single points in four functionals, with PBE0's charges and bond orders, in the DFT code (25 atoms): 127 s on 8 vCPUs (AMD EPYC).", "PBE0-D3(BJ) relaxations and vibrations, in the DFT code, 2 runs (12 to 13 atoms): 32 to 101 s each on 4 vCPUs (AMD EPYC).", "single points in four functionals, with PBE0's charges and bond orders, in the DFT code, 2 runs (12 to 13 atoms): 47 to 70 s each on 4 vCPUs (AMD EPYC).", "CCSD(T) in a triple-zeta basis, and MP2 in a quadruple-zeta one, in the DFT code (25 atoms): 453 s on 32 vCPUs (AMD EPYC).", "CCSD(T) in a triple-zeta basis, and MP2 in a quadruple-zeta one, in the DFT code (13 atoms): 117 s on 16 vCPUs (AMD EPYC).", "CCSD(T) in a triple-zeta basis, and MP2 in a quadruple-zeta one, in the DFT code (12 atoms): 94 s on 8 vCPUs (AMD EPYC).", "PBE0-D3(BJ) single points of the two unrelaxed fragments, in the DFT code (13 atoms): 5 s on 8 vCPUs (AMD EPYC)."]}